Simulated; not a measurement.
{"formula": "CsRbRuO4", "space_group": "P2_1/m", "property": "Mössbauer parameters", "of": {"nucleus": "99Ru"}, "method": {"name": "r²SCAN", "program": "dft", "known_error": "In our tests its isomer shifts missed 11 measured ones by 0.06 mm/s on average, of a range of 1.9."}, "notes": ["The parameters are for atoms at rest. Velocities are for the γ ray of 89.4 keV. The coupling is eQVzz, for the excited level's tabulated quadrupole moment Q of +231 mb (Stone, IAEA, INDC(NDS)-0833, 2021).", "The hyperfine field rests on the calculated magnetic order, leaves out its orbital and dipolar parts, which can be as large, and isn't given as a value. In our tests on two oxides, with parallel spins, it was 0.9 and 2.9 times the measured one.", "The isomer shift is against Ru metal, from the density at the nucleus by a straight line that is fitted to the measured shifts of 11 sites. Four of those are complex ions, which we calculated in salts of our own choice. We haven't compared this nucleus's calculated couplings with measured ones.", "The gradients are those of the magnetic state, whose order, uneven filling of the orbitals or slight distortion can give a site a gradient or an asymmetry that the structure's symmetry forbids.", "The gradient at Ru depends on how its open d shell is filled, which spin–orbit coupling, left out here, can change. In our tests on four salts of Fe with nearly degenerate d orbitals, the splittings were mostly 1.6 to 3 times too large.", "The remaining notes are on the crystal's structure and ground state.", "r²SCAN can choose the wrong magnetic order, or give one to a crystal that really has none."], "caution": "The crystal's structure or ground state is in some doubt; see the notes after the results.", "structure": {"cell": {"a": 5.786, "b": 6.291, "c": 8.424, "beta": 106.17}, "sites": [["Cs", "2e", 0.1581, 0.25, 0.1243], ["Rb", "2e", 0.792, 0.25, 0.4852], ["Ru", "2e", 0.4006, 0.25, 0.7448], ["O", "2e", 0.3086, 0.25, 0.5219], ["O", "2e", 0.7188, 0.25, 0.8047], ["O", "4f", 0.276, 0.0172, 0.8038]], "relaxed_in": "r²SCAN", "starting_structure": "a calculated one from the Alexandria database"}, "values": {"sites": {"Ru": {"isomer_shift_mm_per_s": 0.44, "quadrupole_coupling_mm_per_s": 0.03, "Vzz_1e21_V_per_m2": 0.37, "asymmetry": 0.8, "Vzz_axis": "along b", "contact_hyperfine_field_T": null}}}, "ground_state": {"method": "r²SCAN", "program": "dft", "energy_above_hull_meV_per_atom": 19, "magnetic_order": "antiferromagnetic"}, "notes_on_the_results": {"notes": ["At Ru the calculation gives a contact hyperfine field of size 31.0 T.", "By Löwdin's projections, Ru's d orbitals hold 6.01 electrons, and dxy + dx²−y² − (dxz + dyz)/2 − dz² is +0.06, with z along the axis of Vzz. These counts move charge from anions to cations, so they compare only between sites with like neighbours, and to about 0.03 electron. A positive imbalance makes Vzz more positive, but uneven p orbitals, which aren't counted, often outweigh it.", "The remaining notes are on the crystal's structure and ground state.", "Without a U, the gap in r²SCAN of a compound with moments on an open d shell can be several times too narrow.", "The ground state leaves out spin–orbit coupling, which is strong on Ru, and can change or remove the moments, and with them the order and any gap."]}, "run_times": {"this_property": ["r²SCAN single point with electric field gradients (28 atoms, 80 k-points, spin-polarised): 2.1 min on 16 vCPUs (Intel Xeon).", "r²SCAN single point (28 atoms, 80 k-points, spin-polarised): 2.0 min on 16 vCPUs (Intel Xeon).", "Together these used 66 vCPU-minutes."]}}